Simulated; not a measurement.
{"material": "amorphous Si₆₁Mg₃₉ oxide", "family": "silicate glasses and oxynitrides", "design": {"base": "Si", "second": "Mg", "second_percent": 39, "third": null, "third_percent": 0, "fourth": null, "fourth_percent": 0, "nitrogen": 0}, "nominal_atomic_percent": {"Mg": 14.94, "O": 61.69, "Si": 23.37}, "method": "One cell of this glass, which learned potentials quenched from the melt and DFT then relaxed. One cell's values scatter about the glass's. Springs kept the hot anions from pairing. So fast a quench leaves more disorder than a real glass has, and the composition may really crystallise or unmix. VASP then calculated the cells in r²SCAN+rVV10 at one k-point, without spin. A cell counts as relaxed if no force is over 0.15 eV/Å. A learned potential proposes how the ions follow a strain or a field, and directions in which it slides are pinned. That can leave one cell's modulus a fifth too high. The moduli are Voigt's averages, an upper bound. Neighbours are counted within 1.32 times the cation's usual distance to its three nearest anions, and their means are over the cations. The mean bond length averages each kind of bond's median. The formation energy is from the elements' crystals and molecules, whose runs had their own cutoff and k-meshes, with no correction. The electrons' responses are plain r²SCAN's. The spectrum is of independent electrons on a finer mesh, with the empty bands raised by HSE06's shift. Tauc's line is fitted where α is 30,000 to 200,000 per cm, and no gap is given where it ends well below the cells' lowest transitions. The index is at 633 nm, from ε∞ in a finite field, with that spectrum's dispersion.", "check_against_measurements": {"summary": "Against measurements on dense films and bulk glasses of oxides and oxynitrides, this method's mean error, and its root-mean-square error in a change, were: density 1% low and 5% (45 cases); Young's modulus 18% low and 21% (29 cases); index 1% high and 3% (34 cases); dielectric constant κ 3% low and 37% (76 cases); Tauc gap 13% low and 23% (31 cases, and 1 with no value). Over amorphous materials of all sorts, they were 1% high and 2% for 50 bond lengths, and 1% high and 13% for 53 coordination numbers. No formation energy or thermal conductivity was compared.", "properties": {"density": {"bar": "met", "least_change_taken_as_resolved": "12%"}, "Young's modulus": {"bar": "missed, with an error in a change of 21% (23% among films), against a bar of 11% and 64% for predicting no change", "least_change_taken_as_resolved": "26%"}, "refractive index": {"bar": "missed, with an error in a change of 4.1% among films, against a bar of 3.5% and 19% for predicting no change", "least_change_taken_as_resolved": "7%"}, "dielectric constant κ": {"bar": "missed, with an error in a change of 37% (45% among films), against a bar of 15% and 90% for predicting no change", "least_change_taken_as_resolved": "57%"}, "Tauc gap": {"bar": "missed, with an error in a change of 23%, against a bar of 9% and 39% for predicting no change", "least_change_taken_as_resolved": "26%"}, "mean bond length": {"bar": "missed, with an error in a change of 2.7% among films, against a bar of 2% and 22% for predicting no change", "least_change_taken_as_resolved": "4%"}, "mean coordination number": {"bar": "missed, with an error in a change of 13% (15% among films), against a bar of 10% and 69% for predicting no change", "least_change_taken_as_resolved": "17%"}}}, "atoms_in_the_cell": {"Mg": 15, "O": 61, "Si": 23}, "density_g_per_cm3": 2.514, "youngs_modulus_gpa": 70.561, "mean_coordination": 4.184, "mean_bond_length_angstrom": 1.788, "formation_energy_ev_per_atom": -2.954, "static_dielectric_constant": 6.041, "refractive_index": 1.535, "tauc_gap_ev": 5.924, "bulk_modulus_gpa": 43.608, "shear_modulus_gpa": 28.676, "electronic_dielectric_constant": 2.327, "hse06_gap_between_levels_at_gamma_ev": 5.408, "failures": [], "structure_from_the_learned_potential": {"cubic_cell_side_angstrom": 11.029, "positions_angstrom": {"Mg": [[9.236, 0.761, 3.237], [2.612, 2.64, 10.359], [9.639, 6.195, 0.948], [2.313, 4.408, 2.353], [1.348, 7.82, 9.844], [5.42, 4.933, 8.358], [2.034, 7.479, 1.621], [3.209, 1.12, 2.183], [3.619, 8.044, 7.884], [2.1, 8.946, 4.522], [9.94, 10.034, 5.602], [5.451, 9.364, 10.536], [9.168, 5.274, 9.182], [7.833, 9.206, 1.785], [9.052, 7.146, 3.717]], "O": [[1.96, 9.063, 0.298], [8.239, 3.665, 4.526], [5.45, 6.833, 7.854], [4.876, 9.606, 1.33], [5.989, 3.301, 6.969], [3.252, 5.388, 7.311], [8.902, 0.207, 9.778], [0.158, 10.467, 1.53], [2.303, 0.834, 0.539], [5.392, 9.623, 3.952], [7.596, 8.283, 8.396], [9.289, 1.259, 5.1], [3.486, 2.414, 6.66], [1.636, 8.863, 8.211], [7.32, 8.904, 10.938], [1.699, 3.9, 0.558], [9.857, 5.86, 5.025], [5.293, 2.178, 4.722], [0.708, 5.042, 3.225], [0.854, 9.75, 5.712], [8.549, 6.673, 10.406], [9.424, 8.175, 5.748], [9.928, 10.066, 3.644], [0.911, 8.336, 3.056], [2.943, 7.689, 5.983], [6.179, 0.035, 9.552], [3.599, 2.943, 2.809], [3.465, 8.111, 3.167], [8.191, 2.651, 2.251], [3.076, 6.912, 9.426], [6.149, 4.095, 3.028], [1.293, 5.103, 9.266], [0.484, 10.863, 10.026], [7.748, 6.351, 6.541], [7.211, 1.845, 11.019], [10.042, 6.287, 7.783], [6.379, 8.484, 6.01], [3.499, 5.586, 4.575], [2.119, 0.263, 7.248], [1.63, 2.471, 8.717], [5.393, 0.644, 6.967], [7.872, 0.146, 1.968], [10.538, 10.459, 7.706], [1.217, 5.573, 5.794], [3.858, 1.197, 8.956], [5.581, 6.927, 3.889], [4.509, 9.587, 8.683], [8.866, 3.304, 6.905], [7.597, 8.388, 3.537], [3.894, 4.284, 9.506], [7.365, 4.471, 8.749], [10.813, 3.42, 5.122], [8.502, 5.439, 2.498], [10.186, 4.609, 10.759], [9.636, 8.131, 1.902], [0.767, 6.487, 0.398], [3.486, 5.964, 2.035], [5.671, 1.672, 2.164], [9.806, 8.849, 9.752], [7.519, 1.815, 8.384], [3.088, 10.573, 3.221]], "Si": [[9.331, 2.837, 5.416], [7.505, 0.968, 9.711], [9.379, 6.718, 6.424], [6.775, 7.467, 7.228], [2.857, 5.386, 8.936], [0.726, 4.938, 10.798], [4.262, 9.561, 2.793], [5.15, 2.831, 3.242], [7.193, 1.534, 1.562], [4.089, 6.558, 3.396], [4.938, 0.077, 8.442], [8.292, 8.145, 9.874], [6.27, 8.338, 4.404], [2.634, 1.655, 7.859], [7.485, 3.266, 7.721], [1.331, 10.558, 0.36], [7.814, 4.098, 3.038], [10.721, 9.226, 2.523], [0.185, 4.958, 4.715], [1.109, 10.025, 7.264], [10.174, 10.369, 9.306], [5.029, 2.111, 6.308], [2.723, 6.093, 5.934]]}}, "structure_relaxed_by_dft": {"cubic_cell_side_angstrom": 10.948, "positions_angstrom": {"Mg": [[9.136, 0.797, 3.209], [2.635, 2.566, 10.278], [9.56, 6.147, 0.967], [2.321, 4.397, 2.312], [1.255, 7.713, 9.742], [5.385, 4.891, 8.334], [2.041, 7.416, 1.58], [2.959, 1.149, 2.279], [3.568, 7.972, 7.845], [2.072, 8.845, 4.481], [9.832, 10.003, 5.544], [5.395, 9.273, 10.464], [9.105, 5.211, 9.123], [7.754, 9.169, 1.77], [8.997, 7.149, 3.715]], "O": [[1.958, 8.964, 0.248], [8.13, 3.651, 4.534], [5.42, 6.791, 7.856], [4.85, 9.507, 1.34], [5.954, 3.269, 6.892], [3.272, 5.306, 7.278], [8.847, 0.192, 9.732], [0.19, 10.407, 1.484], [2.33, 0.819, 0.525], [5.304, 9.602, 3.974], [7.581, 8.263, 8.336], [9.171, 1.236, 5.094], [3.455, 2.389, 6.563], [1.594, 8.759, 8.124], [7.268, 8.846, 10.86], [1.684, 3.811, 0.561], [9.807, 5.817, 5.006], [5.289, 2.109, 4.647], [0.719, 5.04, 3.171], [0.83, 9.681, 5.63], [8.486, 6.605, 10.336], [9.35, 8.128, 5.689], [9.861, 10.032, 3.588], [0.896, 8.254, 3.007], [2.928, 7.598, 5.938], [6.128, 0.049, 9.507], [3.528, 2.92, 2.831], [3.437, 8.03, 3.156], [8.136, 2.677, 2.245], [3.029, 6.841, 9.383], [6.064, 4.107, 3.009], [1.258, 5.038, 9.2], [0.526, 10.807, 9.904], [7.699, 6.302, 6.517], [7.198, 1.921, 10.883], [9.996, 6.284, 7.768], [6.316, 8.456, 6.01], [3.518, 5.5, 4.532], [2.112, 0.242, 7.187], [1.607, 2.47, 8.639], [5.36, 0.611, 6.901], [7.821, 0.181, 1.896], [10.438, 10.386, 7.624], [1.241, 5.447, 5.766], [3.834, 1.211, 8.881], [5.577, 6.901, 3.886], [4.462, 9.505, 8.633], [8.848, 3.328, 6.878], [7.549, 8.41, 3.54], [3.873, 4.217, 9.48], [7.303, 4.41, 8.72], [10.731, 3.357, 5.004], [8.432, 5.449, 2.526], [10.08, 4.521, 10.714], [9.545, 8.094, 1.859], [0.748, 6.401, 0.41], [3.521, 5.909, 1.988], [5.629, 1.709, 2.076], [9.786, 8.771, 9.706], [7.495, 1.756, 8.251], [2.992, 10.472, 3.212]], "Si": [[9.25, 2.82, 5.386], [7.464, 0.97, 9.618], [9.329, 6.682, 6.397], [6.733, 7.429, 7.205], [2.829, 5.311, 8.895], [0.701, 4.847, 10.734], [4.205, 9.499, 2.788], [5.098, 2.806, 3.193], [7.152, 1.578, 1.503], [4.107, 6.495, 3.366], [4.902, 0.072, 8.382], [8.257, 8.087, 9.818], [6.221, 8.336, 4.403], [2.604, 1.651, 7.775], [7.441, 3.238, 7.655], [1.359, 10.468, 0.315], [7.727, 4.108, 3.046], [10.645, 9.174, 2.471], [0.197, 4.908, 4.662], [1.086, 9.937, 7.183], [10.118, 10.296, 9.23], [5.002, 2.072, 6.229], [2.737, 5.996, 5.894]]}}, "run_times": ["melt and quench on the learned potential PET-MAD-S 1.6 (with VASP's single points, to correct its pressure), 6 runs (99 to 102 atoms): 2,812 to 6,003 s each on 4 vCPUs (AMD EPYC, Intel Xeon).", "r²SCAN+rVV10 relaxation in VASP, 6 runs (99 to 102 atoms): 175 to 873 s each on 16 vCPUs (AMD EPYC, Intel Xeon).", "r²SCAN response to a field in VASP, 4 runs (99 to 102 atoms): 674 to 1,679 s each on 16 vCPUs (AMD EPYC, Intel Xeon).", "r²SCAN+rVV10 force constants in VASP, 4 runs (99 to 102 atoms): 388 to 684 s each on 16 vCPUs (AMD EPYC, Intel Xeon).", "r²SCAN+rVV10 elastic constants in VASP, 6 runs (99 to 102 atoms): 623 to 988 s each on 16 vCPUs (AMD EPYC, Intel Xeon).", "HSE06 levels in VASP, 4 runs (99 to 102 atoms): 75 to 143 s each on 16 vCPUs (AMD EPYC, Intel Xeon).", "r²SCAN optical spectrum in VASP, 4 runs (99 to 102 atoms): 360 to 747 s each on 16 vCPUs (AMD EPYC, Intel Xeon).", "r²SCAN response to a field in VASP (again, by damped steps, as the Born charges had missed their sum rule) (102 atoms): 1,156 s on 16 vCPUs (Intel Xeon)."]}